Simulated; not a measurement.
{"formula": "BaZnO2", "space_group": "Pnma", "property": "spin–orbit splittings at the band edges", "method": {"name": "r²SCAN with spin–orbit coupling", "program": "dft", "known_error": "In our tests on 11 semiconductors with no atom heavier than tellurium, r²SCAN's split-off energies were typically 5% under the measured ones (in Carrier and Wei, arXiv:cond-mat/0403409), while its gaps are usually too narrow, and its spin splittings have had only one test against measurement (Sakano et al., arXiv:1205.3005)."}, "notes": ["The bands, and so the gap, were made self-consistent with spin–orbit coupling, with no atom moved.", "The crystal has an inversion, which with time reversal keeps every level twofold, so no band's spins are split.", "Coordinates of k are in the reciprocal axes of the conventional cell.", "The remaining notes are on the crystal's structure and ground state.", "The gap in r²SCAN is typically 20 to 30% too narrow, by our tests."], "caution": "The crystal's structure or ground state is in some doubt; see the notes after the results.", "structure": {"cell": {"a": 6.021, "b": 3.486, "c": 12.434}, "sites": [["Ba", "4c", 0.0722, 0.25, 0.1576], ["Zn", "4c", 0.3946, 0.25, 0.9286], ["O", "4c", 0.2012, 0.25, 0.5129], ["O", "4c", 0.2497, 0.25, 0.7954]], "relaxed_in": "r²SCAN", "starting_structure": "a calculated one from the Alexandria database"}, "values": {"r²SCAN_gap_without_the_coupling_eV": 2.89, "r²SCAN_gap_with_the_coupling_eV": 2.89, "valence_top_at": "near k = (0.33, 0.19, 0)", "conduction_bottom_at": "Γ", "valence_spin_splitting_meV": 0, "valence_spin_splitting_coefficient_α_eV_Å": 0, "conduction_spin_splitting_meV": 0, "conduction_spin_splitting_coefficient_α_eV_Å": 0}, "ground_state": {"method": "r²SCAN", "program": "dft", "energy_above_hull_meV_per_atom": 42, "magnetic_order": "none"}, "notes_on_the_results": {"notes": ["Without the coupling, neither edge is a threefold level that lies clear of the other bands, so no split-off energy is given.", "The remaining notes are on the crystal's structure and ground state.", "The crystal lies 42 meV per atom above another structure of this formula, a measured one (COD 1540010) in space group P3_121."]}, "run_times": {"this_property": ["r²SCAN+SOC single point with band energies (16 atoms, 32 k-points, with a search for the band edges over many further k-points): 22 s on 16 vCPUs (AMD EPYC)."]}}